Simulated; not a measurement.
{"material": "amorphous Sr₀.₉Si₀.₁O₀.₉₄N₀.₁ on monolayer WS₂", "family": "amorphous insulators on monolayer channels", "design": {"channel": "WS2", "host": "Sr", "guest": "Si", "share": 0.1, "nitrogen": 0.1}, "what": "one periodic stack of amorphous Sr₀.₉Si₀.₁O₀.₉₄N₀.₁ and monolayer WS₂, with two interfaces", "formula": "Sr49W12H8N6O56S24Si6", "method": "A stack is periodic, with one perfect trigonal prismatic sheet of 12 formula units between the two faces of a film of the insulator. The film was melted and quenched alone by the learned potential PET-MAD, with every mass set to 25 u, and four hydrogens on each face, which extra anions balance (two H₂O in an oxide). Restraints kept it within 21 Å, the anions apart, and each hydrogen on an anion near its face. That potential, with D3's dispersion, laid the sheet on the film and set the stack's height. Then r²SCAN+rVV10 relaxed its atoms for up to about eight steps at Γ, and r²SCAN at one other k-point lined up the sheet and the film's middle by the potentials at their atoms. The insulator's edges are medians over 5 cells of the glass alone, which PET-MAD quenched and r²SCAN relaxed. They are from PBE0 with 1/ε∞ of exact exchange, in one snapshot of PET-MAD's zero-point and 300 K vibrations. The sheet is cut from the 2H crystal, as r²SCAN+rVV10 relaxes that. Its edges are the free sheet's in HSE06, each moved as spin–orbit coupling moves r²SCAN's. The code is our DFT code, but for the crystal, the spin–orbit shifts and the glass's ε∞, which are VASP's.", "check_against_measurements": {"summary": "This method failed its check, against 20 barriers for holes by photoemission on MoS₂ and WS₂ of one or more layers. A change of insulator was 1.31 eV off (root mean square), where 0.5 was allowed and predicting no change gives 1.28. The values were 1.0 eV off, and the worst, one each of TiO₂ and ZnO, 2.5 eV. Three changes of channel on silica were 0.95 eV off, against 0.57. Six conduction edges by internal photoemission were from 0.4 eV too low to 1.4 eV too high. These figures are from before hydrogen was tethered to the anions in the melt. The channel's gap, which the barrier for electrons subtracts, is unchecked, as are the density, the permittivity and the bonds.", "properties": {}}, "caveats": ["The barriers rest on the dipoles of the film's faces, which the potential and the assumed amount of hydrogen set, and the standard errors leave that out. The potential feels no long-range field, and nothing keeps a film unpolarised. So a stack's barriers are for the film's middle, between faces whose own can differ by 2 eV. An insulator that is grown on a sheet may meet it quite differently, and its screening of the sheet's gap isn't included.", "A stack has a gap if r²SCAN gives it over 0.3 eV at its one k-point. The others are averaged in, and the mean is unsound if they are the majority.", "By our own rule, a cell is partly crystallised if its cations' strongest Bragg peak is over half a perfect crystal's. Glassy ones have 0.15 to 0.4 of it, and some lie between.", "The hybrid's gaps of these glasses can miss those of real films by about 2 eV either way. Silica's is 9.9 eV against a measured 8.9 (Afanas'ev and Stesmans, 2000).", "The quick quench leaves defects in some films, such as molecules of water, or silicon with under four anions."], "this_stack": {"electron_barrier_ev": null, "hole_barrier_ev": null, "r2scan_gap_at_one_k_point_ev": 0.039}, "mean_of_all_stacks": {"electron_barrier_ev": null, "hole_barrier_ev": null, "percent_with_a_gap": 12.5}, "partly_crystallised": false, "strongest_bragg_peak_of_the_cations": 0.214, "closest_pair_across_without_hydrogen": {"atoms": "S–O", "angstrom": 1.58}, "hydrogens_on_no_anion": 0, "oxygens_with_two_or_more_hydrogens": 0, "silicons_with_under_four_anions": 0, "quench_ps": 15.0, "structure_from_learned_potential": {"lattice_angstrom": [[10.97, 0.0, 0.0], [-5.485, 9.5, 0.0], [0.0, 0.0, 27.366]], "sites_fractional": [["W", 0.1783, 0.6815, 0.0569], ["S", 0.8442, 0.3463, 0.9999], ["S", 0.8439, 0.3451, 0.1142], ["W", 0.345, 0.0119, 0.0573], ["S", 0.0114, 0.6809, 0.0006], ["S", 0.0115, 0.6799, 0.1151], ["W", 0.1772, 0.1799, 0.0573], ["S", 0.8454, 0.8463, 0.0003], ["S", 0.8438, 0.8468, 0.1141], ["W", 0.3429, 0.5122, 0.056], ["S", 0.0114, 0.1787, 0.9996], ["S", 0.01, 0.1792, 0.1139], ["W", 0.511, 0.8479, 0.0561], ["S", 0.1759, 0.5125, 0.9995], ["S", 0.175, 0.5126, 0.1126], ["W", 0.5097, 0.3456, 0.0573], ["S", 0.178, 0.0122, 0.0018], ["S", 0.1781, 0.0135, 0.1145], ["W", 0.6777, 0.6809, 0.0569], ["S", 0.3433, 0.3452, 0.9995], ["S", 0.3443, 0.3465, 0.1137], ["W", 0.8437, 0.0132, 0.0569], ["S", 0.5103, 0.6788, 0.9988], ["S", 0.5113, 0.6815, 0.1124], ["W", 0.6786, 0.1786, 0.0568], ["S", 0.3439, 0.8466, 0.9991], ["S", 0.3454, 0.8471, 0.1142], ["W", 0.8464, 0.5135, 0.058], ["S", 0.5111, 0.1789, 0.0002], ["S", 0.5132, 0.1806, 0.1139], ["W", 0.0108, 0.8455, 0.0579], ["S", 0.6792, 0.5144, 0.001], ["S", 0.6765, 0.5139, 0.112], ["W", 0.01, 0.3448, 0.0566], ["S", 0.6785, 0.0132, 0.999], ["S", 0.6771, 0.0132, 0.114], ["O", 0.7309, 0.7533, 0.6468], ["Sr", 0.431, 0.6122, 0.8485], ["Sr", 0.7478, 0.9445, 0.3656], ["O", 0.4762, 0.7348, 0.7559], ["O", 0.8102, 0.4295, 0.6493], ["Sr", 0.5323, 0.2392, 0.5608], ["O", 0.5099, 0.2399, 0.8323], ["O", 0.9754, 0.1855, 0.4842], ["O", 0.1182, 0.4416, 0.5709], ["O", 0.6398, 0.4277, 0.717], ["Sr", 0.2267, 0.5911, 0.3862], ["O", 0.4816, 0.458, 0.7909], ["Sr", 0.0602, 0.2142, 0.4011], ["O", 0.7773, 0.8306, 0.2882], ["O", 0.6585, 0.0845, 0.5588], ["Sr", 0.9946, 0.4057, 0.8581], ["Sr", 0.8525, 0.4316, 0.3567], ["O", 0.0657, 0.4295, 0.3187], ["O", 0.8774, 0.788, 0.7619], ["Sr", 0.133, 0.0476, 0.8964], ["Sr", 0.637, 0.653, 0.7281], ["Sr", 0.0665, 0.585, 0.5123], ["O", 0.4502, 0.7722, 0.604], ["N", 0.0086, 0.9503, 0.5704], ["Sr", 0.4266, 0.2503, 0.3998], ["Sr", 0.0157, 0.9204, 0.3232], ["O", 0.6765, 0.6819, 0.5244], ["Sr", 0.9085, 0.2069, 0.2658], ["O", 0.0305, 0.1805, 0.8587], ["Sr", 0.4504, 0.9765, 0.8665], ["Sr", 0.4883, 0.5674, 0.5869], ["Si", 0.1357, 0.2482, 0.8126], ["O", 0.7234, 0.2714, 0.2862], ["Sr", 0.8648, 0.2962, 0.5893], ["O", 0.6054, 0.9998, 0.2961], ["O", 0.1307, 0.0402, 0.4138], ["Sr", 0.212, 0.3988, 0.497], ["Sr", 0.3233, 0.3294, 0.7173], ["N", 0.3015, 0.4005, 0.4039], ["Sr", 0.6651, 0.6085, 0.3407], ["O", 0.3122, 0.6784, 0.4729], ["O", 0.658, 0.9298, 0.4539], ["Sr", 0.2184, 0.6133, 0.7584], ["Sr", 0.2455, 0.1006, 0.4927], ["O", 0.1744, 0.777, 0.709], ["Sr", 0.7424, 0.1759, 0.4743], ["O", 0.2022, 0.415, 0.8102], ["Sr", 0.294, 0.979, 0.6509], ["Sr", 0.44, 0.8902, 0.5288], ["O", 0.4804, 0.5081, 0.2682], ["O", 0.4573, 0.4089, 0.8849], ["O", 0.6718, 0.5207, 0.1685], ["O", 0.887, 0.1201, 0.6403], ["O", 0.7142, 0.1589, 0.374], ["O", 0.6542, 0.4362, 0.3952], ["Sr", 0.2117, 0.6224, 0.6328], ["Si", 0.637, 0.3535, 0.6645], ["Si", 0.4373, 0.3375, 0.8319], ["O", 0.5894, 0.8731, 0.8348], ["O", 0.4567, 0.0977, 0.4663], ["Sr", 0.7699, 0.5566, 0.465], ["Si", 0.6286, 0.1423, 0.3226], ["O", 0.8349, 0.7774, 0.4025], ["Sr", 0.9574, 0.2781, 0.7153], ["N", 0.5504, 0.1762, 0.665], ["Sr", 0.6459, 0.3535, 0.9078], ["O", 0.0704, 0.7271, 0.5908], ["O", 0.4557, 0.9669, 0.7793], ["Sr", 0.6617, 0.2389, 0.7678], ["Sr", 0.3455, 0.5276, 0.1998], ["Sr", 0.5272, 0.7586, 0.2808], ["O", 0.2675, 0.2132, 0.8202], ["N", 0.3569, 0.1525, 0.226], ["O", 0.0902, 0.859, 0.2428], ["O", 0.5037, 0.746, 0.3669], ["O", 0.4747, 0.1233, 0.3345], ["Sr", 0.7609, 0.9129, 0.5787], ["O", 0.8952, 0.8499, 0.8822], ["Sr", 0.5257, 0.6718, 0.4486], ["O", 0.2363, 0.6664, 0.853], ["Sr", 0.893, 0.9271, 0.4772], ["Sr", 0.2466, 0.359, 0.3079], ["O", 0.3164, 0.7034, 0.2387], ["O", 0.0591, 0.1624, 0.7634], ["Sr", 0.0759, 0.7964, 0.4135], ["O", 0.0099, 0.1253, 0.3206], ["Sr", 0.8079, 0.6186, 0.592], ["O", 0.2757, 0.9742, 0.5624], ["Si", 0.5624, 0.9001, 0.7755], ["O", 0.3396, 0.3163, 0.5431], ["Sr", 0.9575, 0.7037, 0.832], ["O", 0.7139, 0.1898, 0.8744], ["O", 0.2107, 0.7962, 0.3431], ["O", 0.8346, 0.5795, 0.2851], ["Sr", 0.348, 0.9388, 0.2697], ["O", 0.1941, 0.106, 0.68], ["O", 0.1945, 0.9057, 0.8493], ["O", 0.7848, 0.418, 0.5305], ["Sr", 0.9166, 0.6067, 0.7142], ["O", 0.8844, 0.5326, 0.8968], ["O", 0.1354, 0.3126, 0.2222], ["Sr", 0.2427, 0.9776, 0.7665], ["O", 0.067, 0.8128, 0.5006], ["Si", 0.0991, 0.8676, 0.559], ["O", 0.9879, 0.5477, 0.4288], ["Sr", 0.8368, 0.7323, 0.2236], ["Sr", 0.1322, 0.2057, 0.6043], ["O", 0.5731, 0.421, 0.6238], ["N", 0.7127, 0.0119, 0.7456], ["Sr", 0.9355, 0.9576, 0.6902], ["O", 0.2024, 0.4427, 0.6879], ["N", 0.933, 0.4546, 0.7759], ["Sr", 0.6177, 0.9914, 0.6586], ["Sr", 0.8424, 0.9685, 0.814], ["Sr", 0.4553, 0.9351, 0.4026], ["Sr", 0.5966, 0.3716, 0.2451], ["Sr", 0.0863, 0.6248, 0.2709], ["H", 0.1426, 0.9363, 0.2203], ["H", 0.1242, 0.2517, 0.1951], ["H", 0.2775, 0.1725, 0.2339], ["H", 0.3496, 0.1429, 0.1889], ["H", 0.2149, 0.7423, 0.8565], ["H", 0.9252, 0.5828, 0.9269], ["H", 0.8411, 0.8193, 0.9119], ["H", 0.75, 0.1349, 0.8892]]}, "structure_after_r2scan": {"lattice_angstrom": [[10.97, 0.0, 0.0], [-5.485, 9.5, 0.0], [0.0, 0.0, 27.366]], "sites_fractional": [["W", 0.1403, 0.6853, 0.0577], ["S", 0.8031, 0.3506, 0.0009], ["S", 0.8015, 0.3493, 0.1148], ["W", 0.3003, 0.0109, 0.0574], ["S", 0.9672, 0.6814, 0.0018], ["S", 0.967, 0.679, 0.1152], ["W", 0.1279, 0.1793, 0.0572], ["S", 0.8004, 0.8496, 0.0007], ["S", 0.7968, 0.8488, 0.1144], ["W", 0.302, 0.5155, 0.0561], ["S", 0.9667, 0.1826, 0.9982], ["S", 0.9655, 0.1813, 0.116], ["W", 0.4667, 0.8569, 0.0564], ["S", 0.1351, 0.5159, 0.0], ["S", 0.1371, 0.5158, 0.1142], ["W", 0.4823, 0.3599, 0.0559], ["S", 0.1313, 0.0117, 0.0021], ["S", 0.1336, 0.0145, 0.1145], ["W", 0.6357, 0.6708, 0.0561], ["S", 0.3017, 0.347, 0.9998], ["S", 0.3031, 0.3455, 0.112], ["W", 0.8006, 0.0216, 0.0571], ["S", 0.4697, 0.6846, 0.9994], ["S", 0.4732, 0.6885, 0.1113], ["W", 0.6343, 0.1818, 0.0568], ["S", 0.3, 0.8494, 0.9977], ["S", 0.3025, 0.8508, 0.1165], ["W", 0.7886, 0.5141, 0.0575], ["S", 0.467, 0.1813, 0.9985], ["S", 0.4683, 0.1835, 0.1138], ["W", 0.9654, 0.8468, 0.0583], ["S", 0.6373, 0.5181, 0.9935], ["S", 0.6328, 0.5162, 0.1149], ["W", 0.9701, 0.3469, 0.0576], ["S", 0.6348, 0.0185, 0.9987], ["S", 0.6338, 0.0185, 0.1147], ["O", 0.7823, 0.7445, 0.6555], ["Sr", 0.4293, 0.6073, 0.8476], ["Sr", 0.7603, 0.9438, 0.3649], ["O", 0.4737, 0.7196, 0.7612], ["O", 0.8137, 0.4183, 0.651], ["Sr", 0.5526, 0.2325, 0.5563], ["O", 0.5236, 0.2394, 0.8291], ["O", 0.9883, 0.1755, 0.4795], ["O", 0.1389, 0.4411, 0.5687], ["O", 0.6375, 0.4293, 0.7148], ["Sr", 0.2327, 0.5892, 0.3825], ["O", 0.5085, 0.4714, 0.7975], ["Sr", 0.0846, 0.1975, 0.3998], ["O", 0.7854, 0.8281, 0.2864], ["O", 0.677, 0.0873, 0.5607], ["Sr", 0.0033, 0.4079, 0.8549], ["Sr", 0.864, 0.4312, 0.3555], ["O", 0.0755, 0.4256, 0.3159], ["O", 0.8999, 0.7942, 0.7704], ["Sr", 0.1913, 0.0894, 0.8961], ["Sr", 0.6592, 0.6689, 0.7344], ["Sr", 0.0876, 0.5862, 0.5092], ["O", 0.4809, 0.7659, 0.6045], ["N", 0.0325, 0.9511, 0.5705], ["Sr", 0.447, 0.2467, 0.4011], ["Sr", 0.0236, 0.9091, 0.3177], ["O", 0.6912, 0.678, 0.5251], ["Sr", 0.9165, 0.2044, 0.2677], ["O", 0.0633, 0.1962, 0.8601], ["Sr", 0.4813, 0.9921, 0.8659], ["Sr", 0.4899, 0.5466, 0.5816], ["Si", 0.1474, 0.2524, 0.8091], ["O", 0.7299, 0.269, 0.2855], ["Sr", 0.8832, 0.2967, 0.5892], ["O", 0.6176, 0.998, 0.2955], ["O", 0.1846, 0.052, 0.4101], ["Sr", 0.2177, 0.3876, 0.4945], ["Sr", 0.35, 0.3484, 0.7169], ["N", 0.3177, 0.4028, 0.402], ["Sr", 0.6761, 0.6107, 0.3398], ["O", 0.3261, 0.6778, 0.4701], ["O", 0.661, 0.9239, 0.4542], ["Sr", 0.2243, 0.6177, 0.755], ["Sr", 0.2591, 0.0899, 0.494], ["O", 0.185, 0.7863, 0.7078], ["Sr", 0.7596, 0.1763, 0.4734], ["O", 0.2137, 0.4191, 0.8038], ["Sr", 0.2928, 0.985, 0.6486], ["Sr", 0.4711, 0.8857, 0.5288], ["O", 0.4865, 0.5072, 0.2706], ["O", 0.4267, 0.362, 0.8864], ["O", 0.6272, 0.5222, 0.1725], ["O", 0.9002, 0.118, 0.6415], ["O", 0.7281, 0.1589, 0.3734], ["O", 0.6724, 0.4449, 0.3953], ["Sr", 0.2338, 0.6276, 0.6295], ["Si", 0.6396, 0.3488, 0.664], ["Si", 0.4442, 0.3312, 0.8299], ["O", 0.5999, 0.8669, 0.8368], ["O", 0.4843, 0.1044, 0.4687], ["Sr", 0.7925, 0.5594, 0.4654], ["Si", 0.6392, 0.1392, 0.3225], ["O", 0.8564, 0.7937, 0.4009], ["Sr", 0.9746, 0.2876, 0.7121], ["N", 0.5521, 0.1711, 0.6693], ["Sr", 0.656, 0.3598, 0.9052], ["O", 0.0779, 0.7134, 0.5883], ["O", 0.4819, 0.9706, 0.7788], ["Sr", 0.672, 0.2438, 0.7629], ["Sr", 0.3538, 0.5229, 0.2006], ["Sr", 0.536, 0.7578, 0.2797], ["O", 0.2822, 0.2182, 0.8071], ["N", 0.3438, 0.1528, 0.2332], ["O", 0.0912, 0.8447, 0.2371], ["O", 0.5134, 0.743, 0.3659], ["O", 0.4847, 0.1166, 0.3354], ["Sr", 0.7826, 0.8936, 0.591], ["O", 0.9492, 0.8821, 0.8893], ["Sr", 0.5329, 0.6639, 0.4461], ["O", 0.2273, 0.6573, 0.8503], ["Sr", 0.8856, 0.9149, 0.4821], ["Sr", 0.2547, 0.3504, 0.3062], ["O", 0.3247, 0.7015, 0.2368], ["O", 0.0481, 0.1604, 0.765], ["Sr", 0.0877, 0.8011, 0.4112], ["O", 0.0202, 0.1167, 0.32], ["Sr", 0.8203, 0.6047, 0.5919], ["O", 0.2882, 0.953, 0.5594], ["Si", 0.5739, 0.8878, 0.7764], ["O", 0.3482, 0.3083, 0.5402], ["Sr", 0.9983, 0.7295, 0.8378], ["O", 0.7357, 0.1975, 0.8798], ["O", 0.2052, 0.7842, 0.3379], ["O", 0.8357, 0.575, 0.2828], ["Sr", 0.3538, 0.9349, 0.2704], ["O", 0.2094, 0.1223, 0.6827], ["O", 0.2366, 0.9309, 0.8506], ["O", 0.8022, 0.4112, 0.5284], ["Sr", 0.9231, 0.619, 0.7129], ["O", 0.8954, 0.5353, 0.8961], ["O", 0.1377, 0.3097, 0.221], ["Sr", 0.2767, 0.9928, 0.7656], ["O", 0.0676, 0.8021, 0.4989], ["Si", 0.1099, 0.8564, 0.5573], ["O", 0.0045, 0.5501, 0.4264], ["Sr", 0.8346, 0.7241, 0.2211], ["Sr", 0.1436, 0.2024, 0.6054], ["O", 0.5809, 0.4104, 0.6197], ["N", 0.7229, 0.9744, 0.7434], ["Sr", 0.9517, 0.9674, 0.701], ["O", 0.2143, 0.4496, 0.6858], ["N", 0.9381, 0.4503, 0.7724], ["Sr", 0.6274, 0.9958, 0.6582], ["Sr", 0.8567, 0.9729, 0.8218], ["Sr", 0.4689, 0.932, 0.4056], ["Sr", 0.5941, 0.3647, 0.2473], ["Sr", 0.0898, 0.618, 0.2665], ["H", 0.1431, 0.9208, 0.2143], ["H", 0.1352, 0.2423, 0.1978], ["H", 0.2517, 0.1443, 0.2454], ["H", 0.3319, 0.1534, 0.1961], ["H", 0.2365, 0.7481, 0.8581], ["H", 0.9337, 0.5857, 0.9263], ["H", 0.8931, 0.8525, 0.9186], ["H", 0.7726, 0.1569, 0.9026]]}, "definitions": "The barrier for holes is the channel's valence edge less the insulator's, and that for electrons is the insulator's conduction edge less the channel's. By our own rule, the glass's valence edge passes over one filled level for every 20 anions, which in oxides usually puts it 0.2 to 0.7 eV under the highest, and with nitrogen can put it further. Its conduction edge passes over up to as many empty levels that are spread over fewer than ten atoms.", "notes_on_the_results": {"why_null": "Most of this design's stacks have no gap, so charge can cross their interfaces and pin the line-up. The mean barriers are left null, as are those of each stack with no gap."}, "run_times": ["r²SCAN and HSE06 on the channel in our DFT code, 2 runs (3 to 12 atoms): 22 to 28 s each on 16 vCPUs (AMD EPYC, Intel Xeon).", "melt, quench and vibrations of the glass with PET-MAD, 6 runs (102 atoms): 2,215 to 2,663 s each on 4 vCPUs (AMD EPYC).", "r²SCAN relaxation of the glass in our DFT code, 5 runs (102 atoms): 178 to 888 s each on 16 vCPUs (AMD EPYC, Intel Xeon).", "levels of the glass in our DFT code, once with HSE06 and twice with dielectric-dependent PBE0, 5 runs (102 atoms): 378 to 586 s each on 16 vCPUs (AMD EPYC, Intel Xeon).", "r²SCAN relaxation of the glass in our DFT code, with no result: 641 s on 16 vCPUs (AMD EPYC).", "melt and quench of the film with PET-MAD, 16 runs (125 atoms): 1,751 to 2,594 s each on 4 vCPUs (AMD EPYC).", "relaxation of the sheet on the film with PET-MAD and D3, 16 runs (161 atoms): 197 to 983 s each on 4 vCPUs (AMD EPYC, Intel Xeon).", "r²SCAN+rVV10 relaxation of the stack in our DFT code, 16 runs (161 atoms): 87 to 239 s each on 16 vCPUs (AMD EPYC, Intel Xeon)."]}